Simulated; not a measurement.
{"formula": "Mn7Ru6", "space_group": "C2", "property": "altermagnetism and spin splitting", "method": {"name": "r²SCAN", "program": "dft", "known_error": "Its classing of a given order agreed with a second analysis for all 137 antiferromagnets in our tests, so it is as sure as the calculated order and structure."}, "notes": ["These values belong to the calculated collinear order, which may well not be the real one, and another order would have others.", "The remaining notes are on the crystal's structure and ground state.", "r²SCAN can give a metal moments that are too large, or that the real one lacks, and can choose the wrong order.", "r²SCAN's large moments on Mn made several metals' volumes over 5% too large in our tests."], "caution": "The crystal's structure or ground state is in some doubt; see the notes after the results.", "values": {"is_altermagnet": false, "largest_spin_moment_within_a_sphere_μB": 3.26}, "structure": {"cell": {"a": 8.464, "b": 4.758, "c": 9.039, "beta": 108.95}, "sites": [["Mn", "2a", 0, 0, 0], ["Mn", "4c", 0.0961, 0.9691, 0.7729], ["Mn", "4c", 0.1556, 0.7233, 0.2479], ["Mn", "4c", 0.1672, 0.2308, 0.241], ["Ru", "4c", 0.0525, 0.4561, 0.6406], ["Ru", "4c", 0.1489, 0.5063, 0.965], ["Ru", "4c", 0.1567, 0.9877, 0.4978]], "relaxed_in": "r²SCAN", "starting_structure": "a calculated one from the Alexandria database"}, "ground_state": {"method": "r²SCAN", "program": "dft", "energy_above_hull_meV_per_atom": 209, "magnetic_order": "antiferromagnetic"}, "notes_on_the_results": {"notes": ["In the calculated order, spins are opposed in all of the Mn2–Mn4 pairs at 2.34 Å and in all of the Mn3–Mn4 pairs at 2.35 Å. An element's sites are numbered as they come in the structure. The real crystal's pattern can be another.", "It isn't an altermagnet, since a translation takes one spin's atoms to the other's, which makes the two spins' bands the same at every k-point. None of the orders that were searched is one.", "The remaining notes are on the crystal's structure and ground state.", "The crystal's relaxation began in space group R-3m with 13 atoms in the primitive cell, and didn't keep that symmetry.", "A non-collinear magnetic order, of which none was calculated, is likely to be lower."]}}